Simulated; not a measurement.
{"formula": "MnNi4Ga", "space_group": "C2/m", "property": "electric field gradients and quadrupole couplings", "method": {"name": "r²SCAN", "program": "our DFT code", "known_error": "In our tests on 74 crystals, none a known magnet or with a U, 83 quadrupole couplings lay typically 10% from the measured ones, but small ones can be far off, and in four salts with nearly degenerate d orbitals Fe's Mössbauer splittings were mostly 1.6 to 3 times too large."}, "notes": ["The gradients are for atoms at rest. Vzz is the tensor's principal value of largest size. A coupling is the size of eQVzz/h, for the isotope's tabulated quadrupole moment Q (Stone, IAEA, INDC(NDS)-0833, 2021). A site's number counts its element's sites in the structure's order.", "The gradients are those of the magnetic state, whose order, uneven filling of the orbitals or slight distortion can give a site a gradient or an asymmetry that the structure's symmetry forbids. Where it makes a site's atoms differ, the largest is given. An NQR line leaves out the hyperfine field of that order, which would split it.", "The remaining notes are on the crystal's structure and ground state.", "r²SCAN can give a metal moments that are too large, or that the real one lacks, and can choose the wrong order."], "caution": "Some of these results are doubtful; see the notes after them.", "structure": {"cell": {"a": 4.283, "b": 7.699, "c": 4.287, "beta": 105.47}, "sites": [["Mn", "2a", 0, 0, 0], ["Ni", "4g", 0, 0.3328, 0], ["Ni", "4h", 0, 0.1675, 0.5], ["Ga", "2d", 0, 0.5, 0.5]], "relaxed_in": "r²SCAN", "starting_structure": "a calculated one from the Alexandria database"}, "values": {"sites": {"Mn": {"Vzz_1e21_V_per_m2": 0.96, "asymmetry": 0.61, "isotope": "55Mn", "quadrupole_coupling_size_MHz": 7.69, "highest_NQR_line_MHz": 2.17}, "Ni1": {"Vzz_1e21_V_per_m2": 0.9, "asymmetry": 0.41, "isotope": "61Ni", "quadrupole_coupling_size_MHz": 3.51, "highest_NQR_line_MHz": 1.8}, "Ni2": {"Vzz_1e21_V_per_m2": 1.54, "asymmetry": 0.06, "isotope": "61Ni", "quadrupole_coupling_size_MHz": 6.02, "highest_NQR_line_MHz": 3.01}, "Ga": {"Vzz_1e21_V_per_m2": 0.27, "asymmetry": 0.16, "Vzz_axis": "at 41° to its shortest bond (to Ni)", "isotope": "69Ga", "quadrupole_coupling_size_MHz": 1.13, "highest_NQR_line_MHz": 0.568}}}, "ground_state": {"method": "r²SCAN", "program": "our DFT code", "energy_above_hull_meV_per_atom": 79, "magnetic_order": "antiferromagnetic"}, "notes_on_the_results": {"notes": ["By Löwdin's projections, Ga's p orbital along the axis of Vzz holds 0.96 electrons, and the two across it 0.96 each on average. These counts move charge from anions to cations, so they compare only between sites with like neighbours, and to about 0.03 electron. In our tests an imbalance of under 0.2 electron followed the gradient poorly.", "The gradient at Ni1 and Ni2 is less sure than the known error says. In our repeats of gradients over 0.3 × 10²¹ V/m² that passed our other checks, our DFT code's and VASP's sizes differed by over a quarter at 17 of 48 sites of Ni and 12 of 44 of Ir, against 4% of all others.", "At Mn, Ni1 and Ni2, a coarser mesh of k-points may change the gradient by up to a quarter, or by 0.04 × 10²¹ V/m² where it is small."]}, "run_times": {"this_property": ["Our DFT code, r²SCAN single point with electric field gradients, 2 runs (12 atoms, spin-polarised): 76 s (672 k-points) and 3.6 min (1,400 k-points) on 16 vCPUs (Intel Xeon).", "Our DFT code, r²SCAN single point (12 atoms, 672 k-points, spin-polarised): 54 s on 16 vCPUs (AMD EPYC).", "Together these used 93 vCPU-minutes."]}}